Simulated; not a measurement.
{"formula": "La4MgTe7", "space_group": "Cm", "property": "spin–orbit splittings at the band edges", "method": {"name": "r²SCAN with spin–orbit coupling", "program": "dft", "known_error": "In our tests on 11 semiconductors with no atom heavier than tellurium, r²SCAN's split-off energies were typically 5% under the measured ones (in Carrier and Wei, arXiv:cond-mat/0403409), while its gaps are usually too narrow, and its spin splittings have had only one test against measurement (Sakano et al., arXiv:1205.3005)."}, "notes": ["The bands, and so the gap, were made self-consistent with spin–orbit coupling, with no atom moved.", "Coordinates of k are in the reciprocal axes of the conventional cell.", "The remaining notes are on the crystal's structure and ground state.", "Without spin–orbit coupling, a narrow gap in r²SCAN+rVV10 of a compound of Sb, Te, Hg or Tl can be too wide as well as too narrow.", "With spin–orbit coupling a gap in r²SCAN+rVV10 is usually too narrow, so it needn't be nearer the real one than the gap without."], "caution": "Some of these results are doubtful; see the notes after them.", "values": {"r²SCAN_gap_without_the_coupling_eV": 0.68, "r²SCAN_gap_with_the_coupling_eV": 0.53, "valence_top_at": "near k = (0, 0.01, 0)", "conduction_bottom_at": "zone-boundary point k = (1, 0, 0)", "valence_spin_splitting_meV": 7, "valence_spin_splitting_coefficient_α_eV_Å": 0.17, "conduction_spin_splitting_meV": 0, "conduction_spin_splitting_coefficient_α_eV_Å": "under 0.05"}, "structure": {"cell": {"a": 14.666, "b": 4.437, "c": 13.21, "beta": 105.39}, "sites": [["La", "2a", 0, 0, 0], ["La", "2a", 0.1027, 0, 0.4503], ["La", "2a", 0.3085, 0, 0.2224], ["La", "2a", 0.6946, 0, 0.8117], ["Mg", "2a", 0.8714, 0, 0.5808], ["Te", "2a", 0.0287, 0, 0.7722], ["Te", "2a", 0.2691, 0, 0.6629], ["Te", "2a", 0.3359, 0, 0.9658], ["Te", "2a", 0.4631, 0, 0.4903], ["Te", "2a", 0.6614, 0, 0.0648], ["Te", "2a", 0.7305, 0, 0.3725], ["Te", "2a", 0.964, 0, 0.2241]], "relaxed_in": "r²SCAN+rVV10", "starting_structure": "a calculated one from the Alexandria database"}, "ground_state": {"method": "r²SCAN+rVV10", "program": "dft", "energy_above_hull_meV_per_atom": 63, "magnetic_order": "none"}, "notes_on_the_results": {"notes": ["Without the coupling, the valence edge at Γ has three levels within 337 meV. With it, the second pair of levels there lies 224 meV lower than the first, and the third 589 meV lower. The closest fit to one threefold level has a split-off energy of 416 meV. That doesn't count as a value, since levels so far apart may be unrelated, and fit by chance.", "Without the coupling, the conduction edge isn't a threefold level that lies clear of the other bands, so it gets no split-off energy.", "Spins at the valence edge: the band's two branches lie 6.7 meV apart. The edge lies 0.020 Å⁻¹ from Γ, where time reversal makes them meet, and 1.5 meV higher than the band there. Near Γ they part by 2αk, with a linear coefficient α of 0.17 eV Å along [0 1 0] and next to nothing across it. The spins keep mostly to one axis, along [2 0 1]. Their component along it makes up 93% of their squared length, with each direction of k weighted by its splitting squared. Rashba's pattern makes up 24% of the spins' squared length, with the same weights.", "Spins at the conduction edge: the band's two branches lie within 1 meV of each other. Near the zone-boundary point k = (1, 0, 0) they have no splitting that is linear in k, or one with a coefficient under 0.05 eV Å. The fit gives about 0.026, which is too small to be resolved here.", "The remaining notes are on the crystal's structure and ground state.", "The crystal's relaxation moved far from the starting structure."]}, "run_times": {"this_property": ["r²SCAN single point (12 atoms, 25 k-points): 14 s on 4 vCPUs (AMD EPYC).", "r²SCAN single point (12 atoms, 120 k-points): 11 s on 16 vCPUs (AMD EPYC).", "r²SCAN single point with band energies, 2 runs (12 atoms, 80 k-points): 10 s (bands at 22 k-points) and 28 s (bands at 105 k-points) on 16 vCPUs (AMD EPYC).", "r²SCAN+SOC single point with band energies (12 atoms, 48 k-points, with a search for the band edges over many further k-points): 1.7 min on 16 vCPUs (AMD EPYC).", "Together these used 41 vCPU-minutes."]}}